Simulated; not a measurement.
{"formula": "Ba2BeZrS5", "space_group": "Cmc2_1", "property": "relaxed structure and formation energy", "method": {"name": "r²SCAN+rVV10", "program": "dft"}, "notes": ["A learned potential took the relaxation's first steps, and DFT finished it. No distortion of lower symmetry was looked for, except any that an order of spins or orbitals brings, so the crystal may be unstable against one.", "The hull is built from a list of measured and predicted phases of these elements, in the same method. Most of those were relaxed by a learned potential and then loosely by DFT, which in a few left the potential's cell as it was.", "In our tests the cohesive energies of 22 transition metals missed by 0.4 eV per atom on average, and a compound carries its elements' errors in proportion.", "A label such as Ba1 counts that element's sites, in the structure's order.", "Our list of phases has no other structure of this formula, so none was compared.", "The gap in r²SCAN+rVV10 is typically 20 to 30% too narrow, by our tests."], "structure": {"cell": {"a": 3.919, "b": 17.315, "c": 12.8}, "sites": [["Ba", "4a", 0, 0.1182, 0], ["Ba", "4a", 0, 0.1241, 0.3584], ["Be", "4a", 0, 0.4386, 0.2675], ["Zr", "4a", 0, 0.1939, 0.6668], ["S", "4a", 0, 0.0458, 0.6806], ["S", "4a", 0, 0.3035, 0.0345], ["S", "4a", 0, 0.3138, 0.3061], ["S", "4a", 0, 0.3373, 0.6783], ["S", "4a", 0, 0.4966, 0.4058]], "relaxed_in": "r²SCAN+rVV10", "before_relaxation": {"source": "a calculated one from the Alexandria database", "space_group": "Cmc2_1", "cell": {"a": 3.953, "b": 17.613, "c": 12.966}, "sites": [["Ba", "4a", 0, 0.1203, 0], ["Ba", "4a", 0, 0.1214, 0.3589], ["Be", "4a", 0, 0.4339, 0.2693], ["Zr", "4a", 0, 0.1946, 0.6671], ["S", "4a", 0, 0.0496, 0.684], ["S", "4a", 0, 0.3038, 0.0354], ["S", "4a", 0, 0.3121, 0.3057], ["S", "4a", 0, 0.3372, 0.6792], ["S", "4a", 0, 0.4936, 0.4049]]}}, "values": {"formation_energy_eV_per_atom": -1.968, "energy_above_hull_meV_per_atom": 56, "cohesive_energy_eV_per_atom": 5.27, "band_gap_eV": 1.22, "gap_is_direct": false, "least_direct_gap_eV": 1.35, "density_g_per_cm3": 4.09, "volume_Å3_per_atom": 24.13, "magnetic_order": "none", "dimensions_of_bonding": 3, "is_polar": true, "nearest_neighbours_Å": {"Be–S": 2.04, "Zr–S": 2.49, "Ba–S": 3.01}, "neighbours": {"Ba1 and Ba2": "8 S at 3.01 to 3.72 Å [1 more S at 4.28 to 4.34 Å]", "Be": "4 S (1 at 2.04, 1 at 2.22 and 2 at 2.27 Å) [BeS₄ tetrahedron, uneven bonds, angles 103 to 119°]", "Zr": "6 S at 2.49 to 2.65 Å [ZrS₆ octahedron, angles 83 to 98°]", "S1": "2 Be at 2.27 Å (119° apart), 1 Zr at 2.57 Å and 2 Ba at 3.66 and 3.72 Å", "S2": "2 Zr at 2.59 Å (98° apart) and 3 Ba at 3.24 Å", "S3": "1 Be at 2.22 Å, 2 Zr at 2.65 Å and 3 Ba (1 at 3.35 and 2 at 3.37 Å)", "S4": "1 Zr at 2.49 Å and 4 Ba at 3.10 Å", "S5": "1 Be at 2.04 Å and 4 Ba (2 at 3.01 and 2 at 3.04 Å)"}, "shortest_distances_of_other_pairs_Å": {"Be–Zr": 3.28, "Ba–Be": 3.7, "Ba–Ba": 3.92, "Be–Be": 3.92, "Zr–Zr": 3.92}, "lowest_mixture_of_other_formulas": [{"formula": "Ba2ZrS4", "space_group": "I4/mmm", "share_of_atoms": 0.778, "formation_energy_eV_per_atom": -2.249, "structure_is_from": "the Materials Project"}, {"formula": "BeS", "space_group": "F-43m", "share_of_atoms": 0.222, "formation_energy_eV_per_atom": -1.237, "structure_is_from": "the Materials Project"}], "energy_above_that_mixture_meV_per_atom": 56}, "notes_on_the_results": {"notes": ["Through its 8 S, Ba1 shares faces with 3 Ba, edges with 3 Ba, 2 Be and 3 Zr, and corners with 4 Ba, 2 Be and 3 Zr. Through its 8 S, Ba2 shares faces with 3 Ba, edges with 3 Ba, 2 Be and 3 Zr, and corners with 4 Ba, 1 Be and 3 Zr. Through its 4 S, Be shares edges with 4 Ba and 2 Zr, and corners with 3 Ba and 2 Be (Be–S–Be 119°). Through its 6 S, Zr shares edges with 6 Ba, 2 Be and 2 Zr, and corners with 6 Ba.", "The formation energy is relative to bcc Ba, hcp Be, ω-Zr (lower in r²SCAN+rVV10 than its usual form) and orthorhombic S₈.", "No moments survive from a start with parallel spins.", "The band gap is indirect, from Γ to the zone-boundary point k = (0, 1, 0). The least direct gap lies at Γ. Here k is in the reciprocal axes of the conventional cell."], "on_the_method": {"known_error": "On compounds with a large volume per atom in our tests, it missed measured formation enthalpies by 0.06 eV per atom and volumes by 1.7% on average. Its competing phases and elements may have used any of our builds. Put on one zero, their energies agreed within 0.13 meV per atom in nine of ten, but about one magnetic run in fifty ended in another state."}}, "run_times": {"relaxation_and_ground_state": ["The learned potential PET-MAD, first guess at the structure, which DFT may not use (18 atoms): 13 s on 4 vCPUs (AMD EPYC).", "r²SCAN+rVV10 single point (18 atoms, 24 k-points, spin-polarised): 37 s on 4 vCPUs (Intel Xeon).", "r²SCAN+rVV10 single point (18 atoms, 120 k-points): 15 s on 16 vCPUs (Intel Xeon).", "r²SCAN+rVV10 relaxation (18 atoms, 24 k-points, 7 steps): 15 s on 16 vCPUs (Intel Xeon).", "r²SCAN+rVV10 single point with band energies (18 atoms, 24 k-points, bands at 48 k-points): 9 s on 16 vCPUs (AMD EPYC).", "r²SCAN+rVV10 single point with band energies (18 atoms, 24 k-points, bands at 9 k-points): 24 s on 4 vCPUs (Intel Xeon).", "Together these used 15 vCPU-minutes."]}}